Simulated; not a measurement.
{"material": "amorphous Hf₀.₉Si₀.₁O₁.₄₅N₀.₃₆ on Si", "family": "amorphous insulators on silicon, germanium and other cubic channels", "design": {"channel": "Si", "host": "Hf", "guest": "Si", "share": 0.1, "nitrogen": 0.2}, "what": "one cell of amorphous Hf₀.₉Si₀.₁O₁.₄₅N₀.₃₆", "formula": "Hf34N14O55Si4", "method": "Quenched from the melt with the learned potential PET-MAD, which also gave the vibrations, and relaxed with its cell in r²SCAN (our DFT code). The gap with vibrations is from one snapshot, so its difference from the gap at rest is noisy. A gap is at Γ. It passes over one filled level for every 20 anions, and up to as many empty ones that are spread over fewer than ten atoms. The optical permittivity is from r²SCAN in VASP.", "check_against_measurements": {"summary": "This method failed its check, against internal photoemission from one group on 12 channels and photoemission from seven groups on silicon. Between channels, a change in the insulator's conduction edge over the channel's valence edge was 0.68 eV off (root mean square), where 0.5 was allowed and predicting no change gives 0.70. A change of insulator was 0.69 eV off for electrons, against 0.64, and 0.87 for holes, against 0.92. Without silica, both were about twice as far off as predicting no change. Against internal photoemission, the conduction edges of insulators other than silica lay 0.5 eV too low on silicon, on average, and 0.5 eV too high on germanium. Barriers for holes were 0.7 eV too high on average, and Al₂O₃'s and HfO₂'s on silicon 0.9 to 2.3 eV too high. Nine of the alloy channels weren't compared, SiGe among them. The channel's gap, which the barrier for electrons subtracts, is unchecked, as are the density, the permittivity and the bonds.", "properties": {}}, "caveats": ["By our own rule, a cell is partly crystallised if its cations' strongest Bragg peak is over half a perfect crystal's. Glassy ones have 0.15 to 0.4 of it, and some lie between.", "The hybrid's gaps of these glasses can miss those of real films by about 2 eV either way. Silica's is 9.9 eV against a measured 8.9 (Afanas'ev and Stesmans, 2000)."], "quench_ps": 14.1, "partly_crystallised": true, "density_g_cm3": 8.894, "optical_permittivity_zz": 4.612, "gap_ev": {"r2scan": 3.543, "hse06": 4.438, "dielectric_dependent_pbe0": 4.912, "dielectric_dependent_pbe0_with_vibrations": 4.693}, "cations": {"Hf": {"anions_around": 6.382, "median_bond_angstrom": 2.128}, "Si": {"anions_around": 4.0, "median_bond_angstrom": 1.656}}, "largest_force_left_ev_angstrom": 0.045, "structure_from_learned_potential": {"lattice_angstrom": [[11.083, 0.0, 0.0], [0.0, 11.083, 0.0], [0.0, 0.0, 11.083]], "sites_fractional": [["Hf", 0.9785, 0.7487, 0.2726], ["O", 0.2684, 0.4053, 0.6139], ["O", 0.7339, 0.2522, 0.8273], ["Hf", 0.2298, 0.3084, 0.763], ["O", 0.742, 0.8414, 0.0427], ["O", 0.8036, 0.1137, 0.0622], ["O", 0.5332, 0.8914, 0.871], ["Si", 0.2716, 0.0129, 0.1708], ["O", 0.1293, 0.8816, 0.7382], ["O", 0.1273, 0.8454, 0.3479], ["O", 0.5182, 0.6609, 0.0024], ["O", 0.6039, 0.4763, 0.8201], ["O", 0.3173, 0.3577, 0.1893], ["N", 0.0944, 0.4447, 0.0888], ["Hf", 0.4313, 0.0389, 0.8102], ["Hf", 0.3185, 0.0274, 0.557], ["Si", 0.4999, 0.6385, 0.1482], ["O", 0.3938, 0.3798, 0.8236], ["Hf", 0.9227, 0.5056, 0.1366], ["Hf", 0.9829, 0.0575, 0.0548], ["O", 0.0822, 0.6784, 0.9237], ["Hf", 0.9596, 0.5689, 0.808], ["Hf", 0.556, 0.2973, 0.7834], ["Si", 0.0875, 0.3561, 0.9638], ["O", 0.9864, 0.6869, 0.4544], ["O", 0.5438, 0.7726, 0.1917], ["O", 0.9153, 0.0458, 0.6695], ["Hf", 0.8037, 0.2906, 0.9932], ["N", 0.2675, 0.5495, 0.413], ["O", 0.9786, 0.2503, 0.9764], ["O", 0.9084, 0.685, 0.0936], ["N", 0.8051, 0.3578, 0.1666], ["Hf", 0.6293, 0.3894, 0.2432], ["Hf", 0.6827, 0.825, 0.7909], ["O", 0.0346, 0.465, 0.5519], ["Hf", 0.4497, 0.5689, 0.8538], ["O", 0.754, 0.9783, 0.8496], ["N", 0.5605, 0.1327, 0.6892], ["N", 0.5867, 0.5607, 0.2454], ["Hf", 0.0879, 0.3021, 0.4988], ["Hf", 0.7506, 0.0952, 0.7246], ["O", 0.2123, 0.272, 0.9504], ["Hf", 0.4017, 0.4313, 0.4813], ["Hf", 0.2044, 0.6111, 0.0456], ["Hf", 0.7264, 0.9734, 0.1711], ["Hf", 0.1562, 0.8676, 0.9178], ["O", 0.1405, 0.002, 0.535], ["Hf", 0.3596, 0.2126, 0.3052], ["N", 0.2377, 0.7481, 0.5337], ["O", 0.7564, 0.1034, 0.3128], ["Hf", 0.5811, 0.2141, 0.5163], ["Hf", 0.8797, 0.5325, 0.4641], ["Hf", 0.0471, 0.0174, 0.3334], ["O", 0.1475, 0.9786, 0.1035], ["Hf", 0.4616, 0.8651, 0.0419], ["O", 0.7249, 0.6325, 0.4886], ["O", 0.0107, 0.3953, 0.333], ["O", 0.4441, 0.782, 0.4191], ["O", 0.0845, 0.0541, 0.894], ["O", 0.3471, 0.1352, 0.1323], ["N", 0.927, 0.9273, 0.2122], ["O", 0.7727, 0.376, 0.4071], ["N", 0.5635, 0.6881, 0.7237], ["O", 0.0088, 0.1579, 0.2094], ["N", 0.126, 0.6418, 0.2197], ["O", 0.7078, 0.9075, 0.625], ["N", 0.5057, 0.3183, 0.3649], ["O", 0.8288, 0.5269, 0.6706], ["O", 0.5043, 0.5853, 0.5086], ["Hf", 0.0729, 0.8187, 0.5607], ["N", 0.5483, 0.3715, 0.6077], ["O", 0.7445, 0.1442, 0.5365], ["Si", 0.8653, 0.783, 0.9937], ["O", 0.2957, 0.7533, 0.9733], ["O", 0.9837, 0.1685, 0.436], ["O", 0.0824, 0.2407, 0.6678], ["O", 0.4697, 0.1859, 0.9109], ["O", 0.5579, 0.3397, 0.0846], ["O", 0.8296, 0.7198, 0.8615], ["O", 0.6971, 0.8684, 0.3457], ["O", 0.8697, 0.4692, 0.9585], ["O", 0.8647, 0.5944, 0.2904], ["O", 0.2346, 0.06, 0.3099], ["O", 0.9399, 0.917, 0.4592], ["O", 0.0472, 0.6677, 0.6789], ["Hf", 0.7764, 0.9757, 0.4693], ["Hf", 0.3842, 0.3111, 0.0235], ["O", 0.3402, 0.4978, 0.9921], ["N", 0.2881, 0.1248, 0.7068], ["O", 0.3288, 0.6136, 0.7156], ["N", 0.2427, 0.3035, 0.4052], ["Hf", 0.6034, 0.7078, 0.3671], ["O", 0.9715, 0.8819, 0.9726], ["Hf", 0.0818, 0.0629, 0.717], ["Hf", 0.1836, 0.5741, 0.5962], ["Hf", 0.6454, 0.5411, 0.6411], ["Hf", 0.872, 0.2493, 0.3076], ["N", 0.0913, 0.4323, 0.8284], ["O", 0.3409, 0.8868, 0.1887], ["O", 0.4092, 0.9111, 0.6563], ["O", 0.3247, 0.9695, 0.9407], ["Hf", 0.4186, 0.7351, 0.6024], ["O", 0.3564, 0.6314, 0.1851], ["O", 0.562, 0.9961, 0.1101], ["Hf", 0.1819, 0.4489, 0.275], ["Hf", 0.2707, 0.7266, 0.3351], ["O", 0.4402, 0.1072, 0.4492]]}, "structure_after_r2scan": {"lattice_angstrom": [[10.92, -0.535, -0.286], [-0.535, 11.263, 0.121], [-0.286, 0.121, 11.05]], "sites_fractional": [["Hf", 0.9684, 0.7286, 0.2705], ["O", 0.2722, 0.4092, 0.6138], ["O", 0.7347, 0.2679, 0.8222], ["Hf", 0.2279, 0.3071, 0.7587], ["O", 0.7376, 0.8381, 0.0201], ["O", 0.8118, 0.1157, 0.0948], ["O", 0.5364, 0.9154, 0.8728], ["Si", 0.2742, 0.0158, 0.1666], ["O", 0.115, 0.8729, 0.7369], ["O", 0.1241, 0.8327, 0.3403], ["O", 0.516, 0.6807, 0.0075], ["O", 0.6092, 0.4931, 0.8286], ["O", 0.3118, 0.3565, 0.1846], ["N", 0.0979, 0.4354, 0.0802], ["Hf", 0.4351, 0.0546, 0.8143], ["Hf", 0.332, 0.0521, 0.5573], ["Si", 0.5055, 0.6565, 0.1537], ["O", 0.3974, 0.385, 0.8295], ["Hf", 0.9306, 0.4953, 0.1358], ["Hf", 0.9695, 0.0376, 0.0359], ["O", 0.071, 0.6671, 0.928], ["Hf", 0.9644, 0.5534, 0.8112], ["Hf", 0.5588, 0.313, 0.7814], ["Si", 0.0876, 0.348, 0.9561], ["O", 0.9791, 0.6754, 0.4509], ["O", 0.5608, 0.7925, 0.198], ["O", 0.9088, 0.044, 0.6521], ["Hf", 0.8026, 0.2764, 0.9929], ["N", 0.266, 0.5455, 0.4056], ["O", 0.9735, 0.2381, 0.9669], ["O", 0.8785, 0.6665, 0.096], ["N", 0.8024, 0.3463, 0.1636], ["Hf", 0.6471, 0.4174, 0.2545], ["Hf", 0.6861, 0.8481, 0.8151], ["O", 0.027, 0.4474, 0.5339], ["Hf", 0.4552, 0.5762, 0.858], ["O", 0.7964, 0.0155, 0.8682], ["N", 0.5589, 0.1506, 0.6868], ["N", 0.5862, 0.5806, 0.2552], ["Hf", 0.0751, 0.2876, 0.484], ["Hf", 0.7482, 0.1097, 0.7241], ["O", 0.2085, 0.271, 0.9451], ["Hf", 0.403, 0.4392, 0.4808], ["Hf", 0.2073, 0.6077, 0.0449], ["Hf", 0.7164, 0.9399, 0.1938], ["Hf", 0.1508, 0.8656, 0.9195], ["O", 0.1543, 0.9934, 0.5313], ["Hf", 0.3606, 0.2221, 0.3031], ["N", 0.2363, 0.7362, 0.5304], ["O", 0.7518, 0.0802, 0.3201], ["Hf", 0.6028, 0.2503, 0.5079], ["Hf", 0.8653, 0.5216, 0.4794], ["Hf", 0.0508, 0.9971, 0.3297], ["O", 0.1452, 0.9756, 0.0932], ["Hf", 0.4561, 0.8742, 0.0391], ["O", 0.7269, 0.6339, 0.4961], ["O", 0.0118, 0.3589, 0.3112], ["O", 0.4419, 0.7882, 0.4224], ["O", 0.0759, 0.0445, 0.8818], ["O", 0.3537, 0.1427, 0.1311], ["N", 0.9152, 0.9064, 0.2117], ["O", 0.7479, 0.3729, 0.4221], ["N", 0.5658, 0.7075, 0.7366], ["O", 0.0261, 0.1324, 0.1956], ["N", 0.1093, 0.6253, 0.2119], ["O", 0.696, 0.9348, 0.6474], ["N", 0.5059, 0.3438, 0.3629], ["O", 0.826, 0.5175, 0.6715], ["O", 0.4991, 0.6037, 0.5253], ["Hf", 0.0763, 0.8048, 0.5599], ["N", 0.553, 0.3916, 0.6083], ["O", 0.7538, 0.163, 0.5432], ["Si", 0.8533, 0.7642, 0.9911], ["O", 0.2888, 0.759, 0.9692], ["O", 0.9722, 0.1394, 0.4203], ["O", 0.0796, 0.2298, 0.6559], ["O", 0.4786, 0.1997, 0.9152], ["O", 0.5531, 0.3668, 0.0989], ["O", 0.8171, 0.7169, 0.8535], ["O", 0.7065, 0.8652, 0.377], ["O", 0.8743, 0.4544, 0.9567], ["O", 0.854, 0.558, 0.2921], ["O", 0.2416, 0.0537, 0.3063], ["O", 0.9439, 0.9029, 0.4656], ["O", 0.0522, 0.6491, 0.6742], ["Hf", 0.8013, 0.9965, 0.4904], ["Hf", 0.3881, 0.3183, 0.0237], ["O", 0.3397, 0.5045, 0.9917], ["N", 0.2872, 0.1342, 0.7091], ["O", 0.3298, 0.6189, 0.7216], ["N", 0.2413, 0.2957, 0.4065], ["Hf", 0.6, 0.7124, 0.387], ["O", 0.9731, 0.8601, 0.9792], ["Hf", 0.0825, 0.0519, 0.7057], ["Hf", 0.1827, 0.5643, 0.5945], ["Hf", 0.6466, 0.5641, 0.6557], ["Hf", 0.88, 0.2057, 0.2583], ["N", 0.0891, 0.4245, 0.8186], ["O", 0.3441, 0.897, 0.1828], ["O", 0.4003, 0.9252, 0.6553], ["O", 0.3236, 0.9748, 0.9382], ["Hf", 0.4195, 0.753, 0.6108], ["O", 0.3579, 0.6496, 0.1841], ["O", 0.5751, 0.0014, 0.1027], ["Hf", 0.1817, 0.434, 0.2678], ["Hf", 0.2678, 0.7221, 0.3385], ["O", 0.4549, 0.1297, 0.4441]]}, "run_times": ["r²SCAN and HSE06 on the channel's crystal in our DFT code (8 atoms): 26 s on 16 vCPUs (Intel Xeon).", "melt, quench and vibrations of the glass with PET-MAD, 6 runs (107 atoms): 871 to 2,624 s each on 4 vCPUs (AMD EPYC, Intel Xeon).", "r²SCAN relaxation of the glass in our DFT code, 6 runs (107 atoms): 244 to 1,054 s each on 16 vCPUs (AMD EPYC, Intel Xeon).", "levels of the glass in our DFT code, once with HSE06 and twice with dielectric-dependent PBE0, 6 runs (107 atoms): 476 to 722 s each on 16 vCPUs (AMD EPYC, Intel Xeon).", "melt and quench of the insulator on the channel with PET-MAD, 10 runs (218 atoms): 851 to 2,001 s each on 16 vCPUs (AMD EPYC, Intel Xeon).", "r²SCAN relaxation of the stack in our DFT code, 10 runs (218 atoms): 180 to 528 s each on 16 vCPUs (AMD EPYC, Intel Xeon)."]}